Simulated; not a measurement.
{"formula": "U2In3Sn3", "space_group": "Pmmm", "property": "orbital make-up of the electronic states", "method": {"name": "r²SCAN, with Löwdin's projections of the states", "program": "our DFT code", "known_error": "In our tests on 61 crystals, our DFT code and VASP agreed within 0.05 eV on a centre and 1 point on a share nine times in ten, but another choice of orbitals often changes a share by 10 to 60% of itself, and typically moves a centre by 0.1 eV, or by 0.3 for an early metal's d and 0.7 for a metal's p."}, "notes": ["Our DFT code projects the states on free atoms' orbitals, made orthogonal by Löwdin's method, and our own script averages over energy, so counts and shares are approximate.", "A shell's centre is the mean energy of the middle 80% of its filled states, over all its element's atoms, and its marks are the means around their 10% and 90% points. Its count includes its share of the bonds, so a formally empty shell has one too.", "Energies are from the Fermi level, and states are counted down to −12 eV, or −17 for U 6d, In 5s, In 5p, Sn 5s and Sn 5p. A shell may have gaps between its marks, so its centre is a mean and needn't be a level. Weight in a distant band can pull a mark far out, and the centre too.", "In reality the 5f states of U are much changed by spin–orbit coupling and by correlation, which are left out, so their figures are only a rough guide.", "Densities of states are of both spins, and are converged to about 5%, except beside narrow peaks and in dips. Those at the Fermi level are averaged over about 0.1 eV, so beside a steep edge they take in its tail.", "The rest of the states lies in shells that aren't named, such as most elements' outer s, or in no orbital, as between the atoms. Most metals' empty p shells aren't projected on, so their neighbours' counts and shares take in part of that weight.", "The d shell of U is wide enough to take in part of the neighbours' states, so its weight in the filled states and at the Fermi level can be too high.", "These states are calculated without spin–orbit coupling, which would split In 5p and Sn 5p.", "The remaining notes are on the crystal's structure and ground state.", "A partly filled 5f shell has several states in r²SCAN, and a calculation can end in one that is up to 0.1 eV per atom above the lowest, with another gap and another ranking of the magnetic orders. In our tests, r²SCAN's volumes for metals with moments on uranium ran from 4% too small to 7% too large.", "DFT can miss strong correlation in the 5f bands of uranium, so the real states at the Fermi level may be quite different.", "r²SCAN can give a metal moments that are too large, or that the real one lacks, and can choose the wrong order."], "caution": "The crystal's structure or ground state is in some doubt; see the notes after the results.", "structure": {"cell": {"a": 4.655, "b": 4.758, "c": 9.122}, "sites": [["U", "2q", 0, 0, 0.2533], ["In", "1e", 0, 0.5, 0], ["In", "2t", 0.5, 0.5, 0.2462], ["Sn", "1b", 0.5, 0, 0], ["Sn", "1d", 0.5, 0, 0.5], ["Sn", "1g", 0, 0.5, 0.5]], "relaxed_in": "r²SCAN", "starting_structure": "a calculated one from the Materials Project"}, "values": {"filled_shells": {"U 6d": {"electrons_per_atom": 2.9, "centre_eV": -2.97, "lower_mark_eV": -7.2, "upper_mark_eV": -0.7}, "U 5f": {"electrons_per_atom": 3.0, "centre_eV": -0.91, "lower_mark_eV": -1.8, "upper_mark_eV": -0.4}, "In 5s": {"electrons_per_atom": 1.1, "centre_eV": -5.42, "lower_mark_eV": -8.6, "upper_mark_eV": -1.8}, "In 5p": {"electrons_per_atom": 1.8, "centre_eV": -3.27, "lower_mark_eV": -8.2, "upper_mark_eV": -0.7}, "Sn 5s": {"electrons_per_atom": 1.3, "centre_eV": -7.24, "lower_mark_eV": -9.5, "upper_mark_eV": -2.9}, "Sn 5p": {"electrons_per_atom": 2.4, "centre_eV": -2.97, "lower_mark_eV": -6.9, "upper_mark_eV": -0.9}}, "states_at_the_fermi_level_per_eV_per_atom": 0.57, "mean_states_per_eV_per_atom_in_ranges_from_the_fermi_level": {"−1.5 to 0 eV": 0.83, "−0.3 to 0 eV": 0.52, "0 to 0.3 eV": 0.63, "0 to 1.5 eV": 1.18}, "shares_at_the_fermi_level_percent": {"U 5f": 38, "U 6d": 17, "Sn 5p": 17, "In 5p": 15, "In 5s": 6, "Sn 5s": 4, "the rest": 3}, "states_at_the_fermi_level_per_eV_per_atom_of_its_element": {"U 6d": 0.39, "U 5f": 0.86, "In 5s": 0.09, "In 5p": 0.23, "Sn 5s": 0.058, "Sn 5p": 0.26}}, "ground_state": {"method": "r²SCAN", "program": "our DFT code", "energy_above_hull_meV_per_atom": 0, "magnetic_order": "antiferromagnetic"}, "notes_on_the_results": {"notes": ["Within 1.5 eV of the Fermi level the density of states, per eV and atom and averaged over about 0.1 eV, is highest (1.80) at the upper end of that range. Within 1.5 eV of the Fermi level it is lowest (0.46) at −0.20 eV.", "The remaining notes are on the crystal's structure and ground state.", "The ground state's moments on uranium are the spins alone, without the orbital moments that spin–orbit coupling brings. The real moments on uranium, and their order, may be quite different, and in many such metals they vanish."]}, "run_times": {"this_property": ["Our DFT code, r²SCAN single point with density of states (8 atoms, 256 k-points, 1,568-point k-mesh for the density of states, spin-polarised): 3.1 min on 16 vCPUs (Intel Xeon)."]}}